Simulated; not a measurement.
{"formula": "Ca2Pd7P4", "space_group": "Pmn2_1", "property": "electric field gradients and quadrupole couplings", "method": {"name": "r²SCAN", "program": "dft", "known_error": "In our tests on 74 crystals, 83 quadrupole couplings of various elements lay typically 10% from the measured ones, and within 25% four times in five, though small ones can be far off."}, "notes": ["The gradients are for atoms at rest. Vzz is the tensor's principal value of largest size. A coupling is the size of eQVzz/h, for the isotope's tabulated quadrupole moment Q (Stone, IAEA, INDC(NDS)-0833, 2021). A site's number counts its element's sites in the structure's order."], "caution": "Some of these results are doubtful; see the notes after them.", "structure": {"cell": {"a": 3.979, "b": 9.805, "c": 11.045}, "sites": [["Ca", "2a", 0, 0.0647, 0], ["Ca", "2a", 0, 0.4353, 0.2066], ["Pd", "2a", 0, 0.0489, 0.6862], ["Pd", "2a", 0, 0.087, 0.3098], ["Pd", "2a", 0, 0.3058, 0.7984], ["Pd", "2a", 0, 0.4112, 0.5197], ["Pd", "2a", 0, 0.6894, 0.4861], ["Pd", "2a", 0, 0.7225, 0.8731], ["Pd", "2a", 0, 0.7568, 0.1225], ["P", "2a", 0, 0.1747, 0.5047], ["P", "2a", 0, 0.4844, 0.9307], ["P", "2a", 0, 0.807, 0.6741], ["P", "2a", 0, 0.8422, 0.3178]], "relaxed_in": "r²SCAN", "starting_structure": "a guess, made by putting other elements into another crystal's structure, and relaxing or resizing it with learned potentials"}, "values": {"sites": {"Ca1": {"Vzz_1e21_V_per_m2": 0.75, "asymmetry": 0.79, "Vzz_axis": "at 85° to its shortest bond (to P)", "isotope": "43Ca", "quadrupole_coupling_size_MHz": 0.744, "highest_NQR_line_MHz": 0.149}, "Ca2": {"Vzz_1e21_V_per_m2": 1.05, "asymmetry": 0.94, "Vzz_axis": "at 52° to its shortest bond (to P)", "isotope": "43Ca", "quadrupole_coupling_size_MHz": 1.04, "highest_NQR_line_MHz": 0.202}, "Pd1": {"Vzz_1e21_V_per_m2": null}, "Pd2": {"Vzz_1e21_V_per_m2": null}, "Pd3": {"Vzz_1e21_V_per_m2": null}, "Pd4": {"Vzz_1e21_V_per_m2": null}, "Pd5": {"Vzz_1e21_V_per_m2": null}, "Pd6": {"Vzz_1e21_V_per_m2": null}, "Pd7": {"Vzz_1e21_V_per_m2": null}, "P1": {"Vzz_1e21_V_per_m2": 2.39, "asymmetry": 0.87}, "P2": {"Vzz_1e21_V_per_m2": 2.07, "asymmetry": 0.95}, "P3": {"Vzz_1e21_V_per_m2": -0.42, "asymmetry": 0.36}, "P4": {"Vzz_1e21_V_per_m2": -1.55, "asymmetry": 0.15}}}, "ground_state": {"method": "r²SCAN", "program": "dft", "energy_above_hull_meV_per_atom": 24, "magnetic_order": "none"}, "notes_on_the_results": {"notes": ["In 10²¹ V/m², Vzz comes out as +2.78 (asymmetry 0.90) at Pd1, −3.13 (asymmetry 0.47) at Pd2, +1.49 (asymmetry 0.54) at Pd3, −1.32 (asymmetry 0.22) at Pd4, −4.75 (asymmetry 0.12) at Pd5, +1.94 (asymmetry 0.45) at Pd6 and −1.84 (asymmetry 0.31) at Pd7. That isn't given as a value, since it's what is left of large parts that cancel, on which our codes have disagreed.", "At P1, P2, P3 and P4, a coarser mesh of k-points may change the gradient by up to a quarter, or by 0.04 × 10²¹ V/m² where it is small.", "Where the asymmetry is near 1, Vzz's sign and axis say little."]}, "run_times": {"this_property": ["r²SCAN single point with electric field gradients, 2 runs (26 atoms): 43 s (126 k-points) and 91 s (240 k-points) on 16 vCPUs (Intel Xeon)."]}}